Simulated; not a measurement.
{"formula": "Y3Mg3Ir2Al", "space_group": "P-62m", "property": "plasma frequency and Fermi velocity", "method": {"name": "r²SCAN", "program": "The DFT code and BoltzTraP2 26.3.1", "known_error": "In our tests on 28 metals, its plasma frequencies missed the measured ones by 13% in the median and were mostly too high, most of all in the magnets Fe and FeSn, at 1.7 and 2.6 times the measured."}, "notes": ["BoltzTraP2 interpolated the bands from 252 irreducible k-points. The sums over the Fermi surface are at 300 K, without spin–orbit coupling. The plasma frequency is Drude's, unscreened. All electrons are taken to have one mean free path λ, which isn't calculated. Correlations that make electrons heavier are left out."], "values": {"plasma_frequency_eV": 3.59, "rms_fermi_velocity_1e5_m_per_s": 4.54, "resistivity_times_mean_free_path_1e-16_ohm_m2": 19.0, "lowest_plasma_frequency_eV": 2.72, "highest_plasma_frequency_eV": 4.89, "resistivity_times_mean_free_path_along_best_axis_1e-16_ohm_m2": 10.4, "resistivity_times_mean_free_path_along_worst_axis_1e-16_ohm_m2": 32.0}, "structure": {"cell": {"a": 7.296, "c": 4.175}, "sites": [["Y", "3f", 0.4262, 0, 0], ["Mg", "3g", 0.7486, 0, 0.5], ["Ir", "2d", "1/3", "2/3", 0.5], ["Al", "1a", 0, 0, 0]], "relaxed_in": "r²SCAN", "starting_structure": "a calculated one from the Open Quantum Materials Database"}, "ground_state": {"method": "r²SCAN", "program": "dft", "energy_above_hull_meV_per_atom": 102, "magnetic_order": "none"}, "notes_on_the_results": {"notes": ["The plasma frequency is 2.72 eV in the ab plane and 4.89 along c, with a root mean square of 3.59. On their own k-mesh, these sums have 0.51 states per eV and atom at the Fermi level.", "The resistivity times λ is 32.0 × 10⁻¹⁶ Ω m² in the ab plane and 10.4 along c, with a harmonic mean of 19.0."]}, "run_times": {"this_property": ["r²SCAN single point with band energies (9 atoms, 360 k-points, bands at 48 k-points): 29 s on 4 vCPUs (Intel Xeon).", "r²SCAN single point with band energies, 4 runs (9 atoms, 360 k-points): from 15 s (bands at 252 k-points) to 32 s (bands at 320 k-points) on 16 vCPUs (Intel Xeon), summing to 82 s.", "BoltzTraP2, band interpolation and Boltzmann transport, 3 runs (9 atoms, 6 bands): from 4 s (48 irreducible k-points) to 7 s (252 irreducible k-points) on 4 vCPUs (AMD EPYC), summing to 17 s.", "Together these used 25 vCPU-minutes."]}}